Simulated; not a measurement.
{"formula": "Ba2BiScO6", "space_group": "Fm-3m", "property": "surface energy and band edges", "of": {"face": "(1 1 0)", "termination": "half a plane of O, with Ba2BiScO2 at 1.48 Å beneath it as cut"}, "method": {"name": "r²SCAN on a slab, with HSE06 for the band edges that are marked so", "program": "dft", "known_error": "In our tests on ten faces, ionisation energies were on average 0.4 eV off in HSE06 and 0.8 in r²SCAN, and up to 1.1 and 1.7 too low (MgO), and seven faces' affinities 0.3 and 0.4 eV off on average, and up to 0.9 and 1.2; the surface energy is untested."}, "notes": ["The band edges are the crystal's own, and leave out the face's states in the gap.", "The cut leaves half of one plane on each side, and a face that ends in a whole plane can have very different values.", "The cut breaks 24.1 Ba–O (2.96 Å), 4.0 Bi–O (2.09 Å) and 4.0 Sc–O (2.10 Å) bonds per nm², for the two new faces together.", "The slab is bare and stoichiometric. A learned potential (PET-OMat) chose its cut and starting positions, from which r²SCAN relaxed it, with its middle held. A reconstruction may have been missed.", "The remaining notes are on the crystal's structure and ground state.", "The gap in r²SCAN is typically 20 to 30% too narrow, by our tests."], "values": {"surface_energy_J_per_m2": 1.3, "ionisation_energy_eV": 6.59, "electron_affinity_eV": 4.21, "ionisation_energy_hse06_eV": 7.33, "electron_affinity_hse06_eV": 3.86, "gap_at_face_eV": 1.47, "filled_surface_states_above_valence_top_eV": 0.38, "empty_surface_states_below_conduction_bottom_eV": 0.54, "tensile_surface_stress_averaged_over_directions_N_per_m": 0.0, "outer_atoms_move_out_from_slab_middle_A": {"O": {"least": -0.45, "greatest": -0.23}}}, "structure": {"cell": {"a": 8.383}, "sites": [["Ba", "8c", 0.25, 0.25, 0.25], ["Bi", "4a", 0, 0, 0], ["Sc", "4b", 0.5, 0.5, 0.5], ["O", "24e", 0.2499, 0, 0]], "relaxed_in": "r²SCAN", "starting_structure": "a calculated one from the Alexandria database", "slab": {"atoms": 60, "thickness_A": 17.8, "surface_cell": {"a": 5.93, "b": 8.38, "gamma": 90.0}}}, "ground_state": {"method": "r²SCAN", "program": "dft", "energy_above_hull_meV_per_atom": 0, "magnetic_order": "none"}, "notes_on_the_results": {"notes": ["The values leave out spin–orbit coupling, which takes the crystal's gap from 2.38 to 2.41 eV, and can move both band edges."]}, "run_times": {"this_property": ["The learned potential PET-OMat, first guess at the structure, which DFT may not use (10 atoms): 9 s on 4 vCPUs (AMD EPYC).", "The learned potential PET-OMat, screening and relaxations of candidate slabs, 3 runs (at most 128 atoms): from 38 s (1 face) to 6.0 min (8 faces) on 16 vCPUs, summing to 7.6 min.", "r²SCAN single point, 9 runs (cell with vacuum): from 9 s (50 atoms, 16 k-points) to 3.4 min (140 atoms, 8 k-points) on 16 vCPUs, summing to 12 min.", "r²SCAN single point, 9 runs: from 10 s (10 atoms, 96 k-points) to 3.8 min (10 atoms, 1,560 k-points) on 4 vCPUs (Intel Xeon), summing to 7.8 min.", "r²SCAN relaxation in a fixed cell, 6 runs (cell with vacuum): from 7 s (30 atoms, 9 k-points, 5 steps) to 2.4 min (140 atoms, 3 k-points, 8 steps) on 16 vCPUs, summing to 5.3 min.", "r²SCAN single point with band energies, 3 runs (cell with vacuum): from 19 s (50 atoms, 25 k-points, bands at 17 k-points) to 5.5 min (140 atoms, 8 k-points, bands at 13 k-points) on 16 vCPUs, summing to 6.3 min.", "r²SCAN single point with band energies (10 atoms, 4×4×4 k-mesh, bands at 1 k-point): 6 s on 4 vCPUs (Intel Xeon).", "HSE06 single point (10 atoms, 4×4×4 k-mesh): 11 s on 16 vCPUs (AMD EPYC).", "HSE06 single point, 3 runs (cell with vacuum): from 14 s (30 atoms, 9 k-points) to 6.2 min (100 atoms, 3 k-points) on 16 vCPUs, summing to 7.0 min.", "Together these used 11 vCPU-hours.", "These runs were for 4 cuts of its faces together."]}}